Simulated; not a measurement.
{"formula": "RhSbSe", "space_group": "P2_13", "property": "point defect", "of": {"defect": "Br on Se's site"}, "method": {"name": "HSE06 supercell at one k-point, with the atoms held where r²SCAN left them after a search in PBEsol, and corrected for its size", "program": "VASP 6.6.1, with our DFT code for the band gap and the permittivities, and pydefect 0.10.1 for the correction", "known_error": "Twenty donors' levels were 0.13 eV from measured ones on average, but the eight deeper than 0.1 eV were 0.3 off and the worst 1.2."}, "notes": ["Charges from +1 to −1 were calculated, in a supercell of 48 atoms whose images lie 10.8 Å apart. There, at one mean-value k-point, away from Γ, VASP relaxed ten defect structures with PBEsol, and then, with r²SCAN, the best at each charge that the defect held. A relaxation stops, often at its first step in the second functional, once it is predicted to gain under 4 meV more in the first or 8 meV in the second, and that gain is counted. One that runs out of steps may have up to 50 meV left. The size correction (after Kumagai and Oba) uses a static permittivity of 25.", "Only the nearest neighbours are listed, so longer bonds may be left out.", "A shallow level's depth isn't the hybrid's own, since the model takes its mass and permittivity from the study in r²SCAN."], "caution": "Some of these results are doubtful; see the notes after them.", "values": {"host_band_gap_eV": 1.19, "stable_charges": [1, 0], "further_charges_may_be_stable": true, "transition_levels": [{"charges": "+1/0", "above_valence_band_eV": 1.14, "below_conduction_band_eV": 0.05, "kind": "shallow donor"}]}, "structure": {"cell": {"a": 6.224}, "sites": [["Rh", "4a", 0.2539, 0.2539, 0.2539], ["Sb", "4a", 0.6271, 0.6271, 0.6271], ["Se", "4a", 0.8713, 0.8713, 0.8713]], "relaxed_in": "r²SCAN", "starting_structure": "a calculated one from the Materials Project"}, "ground_state": {"method": "r²SCAN", "program": "our DFT code", "energy_above_hull_meV_per_atom": 0, "magnetic_order": "none"}, "notes_on_the_results": {"notes": ["VASP then ran HSE06 on two of the defect's structures and on the perfect cell, with the atoms held. Those are the states that were stable in r²SCAN or might become so, and the hybrid hasn't tested any other charge. The valence-band top is the perfect cell's highest level, moved by r²SCAN's step from its k-point to the true top, and the gap of 1.2 eV is HSE06's by our DFT code. These values leave out spin–orbit coupling, which narrows the ground state's gap by 0.05 eV.", "As the Fermi level rises through the gap, the defect's charge goes from +1 to 0. (+1/0) is shallow: no deeper state of its electron was found, and a hydrogen-like model with a calculated band mass of 2.3 free-electron masses binds it by roughly 0.051 eV. No negative state was found to be stable in the gap.", "Counting from the valence-band top, the study from r²SCAN's energies, in the same gap, has (+1/0) shallow, about 0.051 eV from the conduction-band bottom by a hydrogen-like model.", "At a charge of +1, it has 3 Rh at 2.62 Å and 1 Sb at 2.77 Å, where Se had 3 Rh at 2.57 Å and 1 Sb at 2.63 Å.", "In HSE06 some of the charge is in a band at a charge of 0, so that state is left out.", "This method can miss carriers that trap themselves on low-spin Co in its oxides, so it may miss one on Rh here, and a shallow level may in truth be deep. At a charge of −1 the extra electrons spread widely from each of the search's usual starting structures that settled in PBEsol, whose conduction band lies too low. So four distorted starting structures were relaxed again at a k-point where that band lies 0.12 eV higher. None gave a settled structure with those electrons localised in the gap. A DX centre isn't ruled out.", "These further numbers aren't settled. A state at a charge of 0 isn't counted, since some of the charge is in a band. If it is counted, then by HSE06's own states, at +1 and 0, (+1/0) lies 0.12 eV below the conduction-band bottom. The energy of so spread an electron depends on the cell. At its one k-point, the perfect crystal's lowest empty level lies 0.15 eV above the conduction-band bottom, and the electron gains up to 0.14 eV by exchange with itself.", "The remaining notes are on the crystal's structure and ground state.", "Without spin–orbit coupling, a narrow gap in r²SCAN of a compound of Sb, Te, Hg or Tl can be too wide as well as too narrow."]}, "run_times": {"this_property": ["Our DFT code, HSE06 single point with band energies (12 atoms, 54 k-points, bands at 5 k-points): 1.7 min on 16 vCPUs (AMD EPYC).", "Our DFT code, HSE06 single point (12 atoms, 54 k-points): 33 s on 16 vCPUs (AMD EPYC).", "Our DFT code, r²SCAN single point with band energies (12 atoms, 5×5×5 k-mesh, bands at 4 k-points): 10 s on 4 vCPUs (AMD EPYC).", "Our DFT code, r²SCAN DFPT Γ-point phonons, permittivity and Born charges with their ground state (12 atoms, 5×5×5 k-mesh, further k-points of its own for the field's response): 73 s on 16 vCPUs (AMD EPYC).", "pydefect, finite-size charge corrections, 10 runs: 2 to 3 s each on 4 vCPUs, summing to 21 s.", "Its runs, timed or not, include those on the perfect crystal, and the semilocal search for the defect's structures."]}}